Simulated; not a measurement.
{"formula": "BaGaF5", "space_group": "P2_12_12_1", "property": "point defect", "of": {"defect": "interstitial H"}, "method": {"name": "HSE06 supercell at one k-point, with the atoms held where r²SCAN left them after a search in PBEsol, and corrected for its size", "program": "VASP 6.6.1, with our DFT code for the band gap and the permittivities, and pydefect 0.10.1 for the correction", "known_error": "Hydrogen's levels were 0.09 eV from measured ones on average in eight semiconductors, though in wide gaps it came out deep where a shallow state is also seen."}, "notes": ["Charges from +1 to −1 were calculated, in a supercell of 112 atoms whose images lie 11.4 Å apart. There, at one mean-value k-point, away from Γ, VASP relaxed eleven defect structures with PBEsol, and then, with r²SCAN, the best at each charge that the defect held. A relaxation stops, often at its first step in the second functional, once it is predicted to gain under 4 meV more in the first or 8 meV in the second, and that gain is counted. One that runs out of steps may have up to 50 meV left. The size correction (after Kumagai and Oba) uses a static permittivity of 8.8 to 9.1 by axis.", "Only its likeliest places were calculated, so a lower one may have been missed. Only the nearest neighbours are listed, so longer bonds may be left out.", "The remaining notes are on the crystal's structure and ground state.", "The gap of a halide in r²SCAN is typically 25 to 35% too narrow, by our tests."], "caution": "Some of these results are doubtful; see the notes after them.", "values": {"host_band_gap_eV": 8.54, "stable_charges": [1, -1], "transition_levels": [{"charges": "+1/-1", "above_valence_band_eV": 6.23, "below_conduction_band_eV": 2.31}]}, "structure": {"cell": {"a": 4.93, "b": 5.679, "c": 13.933}, "sites": [["Ba", "4a", 0.2243, 0.1561, 0.1586], ["Ga", "4a", 0.1802, 0.1428, 0.4152], ["F", "4a", 0.0158, 0.8619, 0.002], ["F", "4a", 0.0356, 0.8945, 0.4846], ["F", "4a", 0.1189, 0.648, 0.1701], ["F", "4a", 0.1612, 0.0731, 0.8295], ["F", "4a", 0.1905, 0.6018, 0.8447]], "relaxed_in": "r²SCAN", "starting_structure": "a measured one from the Crystallography Open Database"}, "ground_state": {"method": "r²SCAN", "program": "our DFT code", "energy_above_hull_meV_per_atom": 0, "magnetic_order": "none"}, "notes_on_the_results": {"notes": ["VASP then ran HSE06 on three of the defect's structures and on the perfect cell, with the atoms held. Those are the states that were stable in r²SCAN or might become so, and the hybrid hasn't tested any other charge. The valence-band top is the perfect cell's highest level, moved by r²SCAN's step from its k-point to the true top, and the gap of 8.5 eV is HSE06's by our DFT code.", "As the Fermi level rises through the gap, the defect's charge goes from +1 to −1. (+1/−1) lies 6.23 eV above the valence-band top and 2.31 eV below the conduction-band bottom. It takes more than one electron at once (negative U), and there the charge 0 lies 1.61 eV higher.", "Counting from the valence-band top, the study from r²SCAN's energies, in the same gap, has (+1/−1) at 6.11 eV.", "At a charge of +1, it has 2 F at 1.09 to 1.19 Å. At a charge of −1, it has 1 Ga at 1.51 Å, and one F atom has moved 1.0 Å away from it.", "HSE06 often makes so wide a gap too narrow, by a few tenths of an eV or, in the widest, by over 2 eV, so levels may lie further from one edge or both than is given, and one just inside the true gap may be missed.", "The remaining notes are on the crystal's structure and ground state.", "Learned potentials relaxed some other structures of this formula and put them higher, and DFT didn't calculate them, so one may still be lower."]}, "run_times": {"this_property": ["Our DFT code, r²SCAN single point (28 atoms, 24 k-points): 24 s on 4 vCPUs (AMD EPYC).", "Our DFT code, HSE06 single point with band energies (28 atoms, 18 k-points, bands at 1 k-point): 2.1 min on 16 vCPUs (AMD EPYC).", "Our DFT code, r²SCAN single point with band energies (28 atoms, 64 k-points, bands at 4 k-points): 36 s on 4 vCPUs (AMD EPYC).", "Our DFT code, r²SCAN DFPT Γ-point phonons, permittivity and Born charges with their ground state (28 atoms, 24 k-points, further k-points of its own for the field's response): 1.9 min on 16 vCPUs (AMD EPYC).", "pydefect, finite-size charge corrections, 13 runs: 2 to 3 s each on 4 vCPUs, summing to 30 s.", "Its runs, timed or not, include those on the perfect crystal, and the semilocal search for the defect's structures."]}}